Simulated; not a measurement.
{"formula": "MgMoO4", "space_group": "C2/m", "property": "surface energy and band edges", "of": {"face": "(0 0 1)", "terminations": ["O (out of MgO), with Mo at 1.75 Å beneath it as cut", "2 O, with Mg (out of MgO) at 0.36 Å and 2 O at 0.59 Å beneath it as cut"]}, "method": {"name": "r²SCAN on a slab, with HSE06 for the band edges that are marked so", "program": "dft", "known_error": "In our tests on ten faces, ionisation energies were on average 0.4 eV off in HSE06 and 0.8 in r²SCAN, and up to 1.1 and 1.7 too low (MgO), and seven faces' affinities 0.3 and 0.4 eV off on average, and up to 0.9 and 1.2; the surface energy is untested."}, "notes": ["The band edges are the crystal's own, and leave out the face's states in the gap, which either side may hold.", "The cut isn't flat, but goes round some atoms.", "The cut breaks 8.4 Mg–O (2.03 to 2.14 Å) bonds per nm², for the two new faces together.", "The slab's two sides differ, so its energy and stress are their means, and any pair of numbers is in the order of the terminations.", "The slab is bare and stoichiometric. A learned potential (PET-OMat) chose its cut and starting positions, from which r²SCAN relaxed it, with its middle held. A reconstruction may have been missed.", "The remaining notes are on the crystal's structure and ground state.", "In a wide-gap oxide of Ti, V, Nb, Ta, Mo or W, the gap in r²SCAN is typically 0 to 15% below the measured edge of absorption, by our tests."], "values": {"mean_surface_energy_J_per_m2": 0.48, "ionisation_energy_eV": [8.47, 7.91], "electron_affinity_eV": [4.36, 3.8], "ionisation_energy_hse06_eV": [9.26, 8.7], "electron_affinity_hse06_eV": [4.06, 3.5], "filled_surface_states_above_valence_top_eV": 0.42, "mean_tensile_surface_stress_averaged_over_directions_N_per_m": 0.9, "outer_atoms_move_out_from_slab_middle_A": [{"O": -0.01}, {"O": -0.1}]}, "structure": {"cell": {"a": 10.289, "b": 9.277, "c": 7.041, "beta": 107.12}, "sites": [["Mg", "4g", 0, 0.1792, 0], ["Mg", "4i", 0.2009, 0, 0.3578], ["Mo", "4h", 0, 0.2497, 0.5], ["Mo", "4i", 0.2698, 0, 0.905], ["O", "4i", 0.1407, 0, 0.0392], ["O", "4i", 0.1996, 0, 0.6453], ["O", "8j", 0.0417, 0.1527, 0.3037], ["O", "8j", 0.1343, 0.3441, 0.0282], ["O", "8j", 0.1419, 0.3555, 0.6084]], "relaxed_in": "r²SCAN", "starting_structure": "a measured one from the Crystallography Open Database", "slab": {"atoms": 72, "thickness_A": 20.2, "surface_cell": {"a": 6.93, "b": 6.93, "gamma": 95.9}}}, "ground_state": {"method": "r²SCAN", "program": "dft", "energy_above_hull_meV_per_atom": 0, "magnetic_order": "none"}, "run_times": {"this_property": ["The learned potential PET-OMat, first guess at the structure, which DFT may not use (24 atoms): 13 s on 4 vCPUs (AMD EPYC).", "The learned potential PET-OMat, screening and relaxations of candidate slabs, 4 runs: from 2.3 min (at most 128 atoms, 1 face) to 13 min (at most 128 atoms, 12 faces) on 16 vCPUs, summing to 31 min.", "r²SCAN relaxation in a fixed cell, 6 runs (cell with vacuum): from 63 s (48 atoms, 9 k-points, 4 steps) to 7.9 min (120 atoms, 6 k-points, 5 steps) on 16 vCPUs, summing to 20 min.", "r²SCAN single point, 8 runs (cell with vacuum): from 15 s (48 atoms, 9 k-points) to 66 s (120 atoms, 6 k-points) on 16 vCPUs (AMD EPYC), summing to 4.3 min.", "r²SCAN single point, 5 runs: from 10 s (24 atoms, 36 k-points) to 27 s (48 atoms, 4 k-points, cell with vacuum) on 4 vCPUs (AMD EPYC), summing to 84 s.", "r²SCAN single point with band energies, 3 runs (cell with vacuum): from 77 s (72 atoms, 9 k-points, bands at 20 k-points) to 4.0 min (120 atoms, 6 k-points, bands at 17 k-points) on 16 vCPUs (AMD EPYC), summing to 7.1 min.", "r²SCAN single point with band energies, 2 runs (24 atoms, bands at 1 k-point): 7 s (18 k-points) and 10 s (3×3×3 k-mesh) on 4 vCPUs (AMD EPYC).", "HSE06 single point with band energies (24 atoms, 18 k-points, bands at 5 k-points): 73 s on 16 vCPUs (AMD EPYC).", "HSE06 single point, 3 runs (4 k-points, cell with vacuum): from 4.4 min (48 atoms) to 77 min (72 atoms) on 16 vCPUs, summing to 98 min.", "Together these used 43 vCPU-hours.", "These runs were for 3 cuts of its faces together."]}}